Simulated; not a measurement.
{"formula": "MgCm2VO6", "space_group": "C2/m", "property": "refractive index and optical absorption", "method": {"name": "r²SCAN+U by independent particles, moved to HSE06's gap, without excitons, local fields, phonons or spin–orbit coupling", "program": "dft", "known_error": "We have no test on magnets, and in our tests on 54 other crystals with direct gaps over 1.2 eV, it missed the refractive index measured below the gap by 3% on average."}, "notes": ["The onsets share the error of HSE06's gap. We have no test on such magnets, and in our tests on four magnetic dioxides of actinides HSE06 missed the measured gap by 0.3 eV on average.", "Coordinates of k are in the reciprocal axes of the conventional cell.", "The remaining notes are on the crystal's structure and ground state.", "Nearly all the compounds of Cm from which the hull is built are copies of like elements' compounds, so a missing competing phase is likelier than usual.", "In our tests on oxides, the gap in r²SCAN with a U missed measured ones by 0.5 eV on average, and was about as often too wide as too narrow.", "r²SCAN+U can choose the wrong magnetic order, or give one to a crystal that really has none.", "With a U, an order of the d orbitals can distort a crystal far more than it really does."], "caution": "Some of these results are doubtful; see the notes after them.", "values": {"refractive_index_at_long_wavelengths": 2.2, "electronic_permittivity": 4.83, "refractive_index_at_589_nm": 2.26, "refractive_index_at_589_nm_by_polarisation": {"along b": 2.21, "at 20° from c": 2.24, "at 16° from a": 2.33}, "birefringence_at_long_wavelengths": 0.1, "birefringence_at_589_nm": 0.117, "abbe_number": null, "onset_of_direct_absorption_at_1_per_μm_eV": 3.1, "onset_above_band_gap_eV": 0.43, "onset_of_direct_absorption_at_10_per_μm_eV": 4.2, "direct_absorption_at_589_nm_per_μm": 0, "efficiency_of_an_ideal_solar_cell_0.5_μm_thick_by_direct_absorption_percent": 2.7}, "structure": {"cell": {"a": 9.441, "b": 5.478, "c": 5.529, "beta": 125.81}, "sites": [["Mg", "2a", 0, 0, 0], ["Cm", "4i", 0.2501, 0, 0.77], ["V", "2d", 0, 0.5, 0.5], ["O", "4i", 0.2645, 0, 0.3595], ["O", "8j", 0.0558, 0.2536, 0.801]], "relaxed_in": "r²SCAN+U (U = 1 eV on V)", "starting_structure": "a guess, made by putting other elements into another crystal's structure, with its cell estimated from like compounds, by learned potentials and a fit to DFT's volumes"}, "ground_state": {"method": "r²SCAN+U", "program": "dft", "energy_above_hull_meV_per_atom": 11, "magnetic_order": "ferrimagnetic"}, "notes_on_the_results": {"notes": ["Every transition is moved up by 1.61 eV, which makes the least direct gap 2.66 eV, as in HSE06. That is also its band gap.", "The transition across r²SCAN+U's least direct gap, at the zone-boundary point k = (0.5, 0.5, −0.5), is forbidden or nearly so: its Kane energy 2|p|²/m is under 0.01 eV. No transition at that point up to 3.0 eV higher has a mean Kane energy of 1 eV.", "Direct absorption that is under 1 per μm, but can still matter in a thick piece, begins at the least direct gap of 2.66 eV.", "Some polarisation reaches 1 per μm at 3.02 eV, but from 3.27 to 3.85 eV none does, and only at 3.98 eV do they all. The first polarisation lies nearly perpendicular to the ab plane and the last at 23° from a, 74° apart. In between, the strongest absorption falls back to 0.02 per μm, at 3.77 eV.", "Up to 10 eV, the mean ε₂, smoothed by 0.1 eV, has peaks of 0.15 at 3.2 eV, 2.6 at 5.3 eV, 4.1 at 6.4 eV and 6.5 at 9.3 eV.", "The mean index rises by 0.0515 from 656 to 486 nm, for an Abbe number of 24.5, which doesn't count, since the crystal absorbs at or near those wavelengths.", "Sunlight (AM1.5G) offers 4.4 mA/cm² above the band gap of 2.66 eV, of which a film 500 nm thick on a mirror, with no reflection at its front, absorbs 1.3. With only the radiative loss of a perfect absorber with that gap, a film's efficiency would be 2.7%. That is as uncertain as the absorption near the edge.", "The shift exceeds the gap that it corrects, so the strength of the absorption near the edge is uncertain. Where that absorption is strong, the index is uncertain too, even at long wavelengths. In a magnet one shift for all transitions is crude, and those within an ion's own shell, which colour many such crystals, are missing. If p, d or f levels of Cm form a band edge, spin–orbit coupling mixes them, which can brighten a weak or forbidden transition, though not one that parity forbids, and can shrink the spread between polarisations. r²SCAN+U misplaces the f levels of Cm, so the transitions from or to them are unreliable.", "A weaker band lies below the main absorption, and the onset at 1 per μm may be either's.", "The remaining notes are on the crystal's structure and ground state.", "The crystal's relaxation began in space group R-3 with 10 atoms in the primitive cell, and didn't keep that symmetry."]}, "run_times": {"this_property": ["HSE06 single point (10 atoms, 4×4×4 k-mesh, spin-polarised): 89 s on 16 vCPUs (AMD EPYC).", "r²SCAN+U single point with independent-particle optics, 2 runs (10 atoms, 7×7×7 k-mesh, spin-polarised): 1.9 min (1 k-point for the optics, 43 empty bands) and 7.0 min (57 empty bands, k·p interpolation between the k-points) on 16 vCPUs (AMD EPYC).", "Together these used 2.8 vCPU-hours."]}}